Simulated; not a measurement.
{"formula": "LaYCo2Sn2C", "space_group": "Cm", "property": "Bader charges", "method": {"name": "r²SCAN, with Bader's analysis of the density", "program": "our DFT code", "known_error": "In our tests on over 100 crystals, our DFT code's and VASP's mean charges of an element differed by 0.01 e in the median, and by about 0.3 e at most, in perchlorates, where our DFT code's match a calculation with all the electrons."}, "notes": ["Sites are numbered by element in the order of the structure's list, and are given only where an element's atoms differ by 0.05 e or more.", "A Bader charge is not an oxidation state: in a salt it's usually smaller, and in an alloy it also counts how the atoms share the space.", "Our own script averages the atoms' charges, and gives any maximum of the density on a bond between two like atoms of a non-metal or metalloid to those atoms.", "Electrons between the atoms, as in an electride, count as an atom's unless the density has a maximum there.", "The values leave out spin–orbit coupling.", "The remaining notes are on the crystal's structure and ground state.", "r²SCAN puts the magnetic metals Cr, Fe and Co too low in energy beside many of their compounds, so one that has been made can seem unstable, most of all where that element is among its competing phases."], "structure": {"cell": {"a": 10.969, "b": 4.276, "c": 7.277, "beta": 126.28}, "sites": [["La", "2a", 0, 0, 0], ["Y", "2a", 0.1148, 0, 0.6538], ["Co", "2a", 0.3804, 0, 0.5858], ["Co", "2a", 0.7429, 0, 0.0695], ["Sn", "2a", 0.3888, 0, 0.2364], ["Sn", "2a", 0.7319, 0, 0.4271], ["C", "2a", 0.565, 0, 0.8205]], "relaxed_in": "r²SCAN", "starting_structure": "a calculated one from the Open Quantum Materials Database"}, "values": {"mean_charges_e": {"La": 1.51, "Y": 1.73, "Co": -0.45, "Sn": -0.55, "C": -1.25}, "charges_of_unlike_sites_e": {"Co1": -0.48, "Co2": -0.41}, "mean_basin_volumes_Å3": {"La": 22.0, "Y": 16.6, "Co": 16.2, "Sn": 26.6, "C": 13.3}}, "ground_state": {"method": "r²SCAN", "program": "our DFT code", "energy_above_hull_meV_per_atom": 78, "magnetic_order": "none"}, "run_times": {"this_property": ["Our DFT code, r²SCAN single point with Bader charges (7 atoms, 672 k-points): 19 s on 16 vCPUs (AMD EPYC)."]}}